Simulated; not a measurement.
{"formula": "C11H16N2O4S", "space_group": "P2_1", "property": "effective masses", "method": {"name": "r²SCAN+rVV10 without spin–orbit coupling or phonons, as the bare bands' conductivity masses, averaged over each edge's carriers at 300 K", "program": "The DFT code and BoltzTraP2 26.3.1"}, "notes": ["A carrier's mass is the harmonic mean over directions.", "The distance to the next band is the least at one k-point, among the states within 0.1 eV of the edge.", "A density-of-states mass gives the effective density of states at 300 K, and can lie under the conductivity mass where a band isn't parabolic.", "Values are capped at 50 mₑ. A heavier mass is only rough, and the interpolation's noise can make it far too light.", "The remaining notes are on the crystal's structure and ground state.", "In a crystal of molecules, the gap in r²SCAN+rVV10 was typically 35 to 45% narrower than by G₀W₀ in our tests."], "caution": "Some of these results are doubtful; see the notes after them.", "values": {"electron_mass_mₑ": 22, "electron_masses_by_direction_mₑ": {"along b": 7.7, "along a": "over 50", "normal to the ab plane": "over 50"}, "electron_density_of_states_mass_mₑ": 13, "effective_density_of_conduction_states_at_300_K_per_cm3": 1.2e+21, "conduction_bottom_at": "Γ", "distance_to_the_next_conduction_band_eV": 0.0, "hole_mass_mₑ": 6.8, "hole_masses_by_direction_mₑ": {"along b": 2.7, "at 2° from a": 15, "at 2° from the normal to the ab plane": "over 50"}, "hole_density_of_states_mass_mₑ": 6.3, "effective_density_of_valence_states_at_300_K_per_cm3": 4e+20, "valence_top_at": "Γ", "distance_to_the_next_valence_band_eV": 0.24}, "structure": {"cell": {"a": 9.273, "b": 7.127, "c": 9.828, "beta": 103.47}, "sites": [["C", "2a", 0.0456, -0.0191, 0.3738], ["C", "2a", 0.0893, 0.1422, 0.29], ["C", "2a", 0.1042, 0.859, 0.8278], ["C", "2a", 0.1326, 0.8151, 0.9784], ["C", "2a", 0.2139, 1, 0.8545], ["C", "2a", 0.2551, 0.9604, 0.0051], ["C", "2a", 0.2468, 0.2016, 0.3653], ["C", "2a", 0.288, 0.4193, 0.8842], ["C", "2a", 0.3017, 0.3682, 0.2952], ["C", "2a", 0.3646, 0.2571, 0.8324], ["C", "2a", 0.4044, 0.7542, 0.6606], ["H", "2a", 0.0122, 0.862, 0.6191], ["H", "2a", 0.0447, 0.7011, 0.3946], ["H", "2a", 0.086, 0.0994, 0.1826], ["H", "2a", 0.094, 0.78, 0.2412], ["H", "2a", 0.2176, 0.3719, 0.9523], ["H", "2a", 0.2317, 0.4912, 0.2959], ["H", "2a", 0.2473, 0.236, 0.474], ["H", "2a", 0.2203, 0.497, 0.7966], ["H", "2a", 0.3009, 0.336, 0.1864], ["H", "2a", 0.32, 0.0815, 0.3663], ["H", "2a", 0.2892, 0.7868, 0.6113], ["H", "2a", 0.3717, 0.5146, 0.9434], ["H", "2a", 0.4449, 0.189, 0.9166], ["H", "2a", 0.4193, 0.296, 0.7499], ["H", "2a", 0.4333, 0.6202, 0.6203], ["H", "2a", 0.4185, 0.7452, 0.7736], ["O", "2a", 0.0034, 0.5162, 0.5214], ["O", "2a", 0.0769, 0.7101, 0.0506], ["O", "2a", 0.2545, 0.1158, 0.7677], ["O", "2a", 0.3461, 1.0171, 0.1074], ["N", "2a", 0.0135, 0.7971, 0.7132], ["N", "2a", 0.071, 0.8078, 0.3358], ["S", "2a", 0.4856, 0.4434, 0.3834]], "relaxed_in": "r²SCAN+rVV10", "starting_structure": "a measured one from the Crystallography Open Database"}, "ground_state": {"method": "r²SCAN+rVV10", "program": "dft", "energy_above_hull_meV_per_atom": 215, "magnetic_order": "none"}, "notes_on_the_results": {"notes": ["Electrons, whose edge lies at Γ: 7.72 mₑ along b, 170 along a and over 1800 normal to the ab plane, with a harmonic mean of 22.1. Their density-of-states mass, with all bands and valleys, is 12.8 mₑ. At the edge's own wavevector, the next band lies 0.30 eV higher. Among the states within 0.1 eV of the edge, that vertical distance falls to zero.", "Holes, whose edge lies at Γ: 2.71 mₑ along b, 15.4 at 2° from a and 240 at 2° from the normal to the ab plane, with a harmonic mean of 6.84. Their density-of-states mass, with all bands and valleys, is 6.30 mₑ. At the edge's own wavevector, the next band lies 0.43 eV lower. Among the states within 0.1 eV of the edge, that vertical distance falls to about 0.24 eV.", "A check of the slopes at some points suggests that the interpolation makes the electrons about 9% too light.", "The remaining notes are on the crystal's structure and ground state.", "The crystal's relaxation moved far from the starting structure.", "Its volume ends 8% smaller than in the measured structure from which it began. The calculation leaves out thermal and zero-point expansion."], "on_the_method": {"known_error": "We have no test on crystals of molecules or on bands as narrow as its electrons' and holes', whose masses depend strongly on the functional, and whose real carriers often hop as small polarons."}}, "run_times": {"this_property": ["r²SCAN+rVV10 single point with band energies, 5 runs (68 atoms, 18 k-points): from 22 s (bands at 32 k-points) to 3.3 min (bands at 320 k-points) on 16 vCPUs, summing to 9.3 min.", "BoltzTraP2, band interpolation and Boltzmann transport (68 atoms, 6 bands, 399 irreducible k-points): 4 s on 4 vCPUs (AMD EPYC).", "Together these used 2.5 vCPU-hours."]}}